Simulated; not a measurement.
{"formula": "UCl2F2", "space_group": "C2/m", "property": "band gap", "method": {"name": "HSE06, without phonons or spin–orbit coupling", "program": "dft", "known_error": "We have no test on such magnets, and in our tests on four magnetic dioxides of actinides HSE06 missed the measured gap by 0.3 eV on average."}, "notes": ["The least direct gap is taken within one spin.", "HSE06's band edges were sought on its k-mesh, at points where the ground state's bands lie at or near their edges, and where its own levels pointed to a narrower gap. So a place that symmetry doesn't fix is usually taken from those bands, and is only rough.", "Spin–orbit coupling, which is left out, splits a partly filled f shell, and may change this gap markedly.", "Coordinates of k are in the reciprocal axes of the conventional cell.", "The remaining notes are on the crystal's structure and ground state.", "A partly filled 5f shell has several states in r²SCAN, and a calculation can end in one that is up to 0.1 eV per atom above the lowest, with another gap and another ranking of the magnetic orders. In our tests against measurement, r²SCAN bound uranium's fluorides and chlorides too strongly, by 0.06 to 0.24 eV per atom, and most at its highest valences.", "The ground state's moments on uranium are the spins alone, without the orbital moments that spin–orbit coupling brings. The real moments on uranium, and their order, may be quite different, or they may vanish.", "r²SCAN puts the filled 5f levels of uranium too high and the empty ones too low, so the real gap may be much wider than r²SCAN's, as it was by 1.5 to 2 eV in our tests of three dioxides.", "r²SCAN+rVV10 can choose the wrong magnetic order, or give one to a crystal that really has none."], "caution": "The crystal's structure or ground state is in some doubt; see the notes after the results.", "structure": {"cell": {"a": 9.52, "b": 8.418, "c": 5.537, "beta": 99.14}, "sites": [["U", "4i", 0.1949, 0, 0.4403], ["Cl", "8j", 0.1204, 0.299, 0.2738], ["F", "4i", 0.0593, 0, 0.7245], ["F", "4i", 0.3135, 0, 0.1712]], "relaxed_in": "r²SCAN+rVV10", "starting_structure": "a calculated one, made by putting other elements into a structure from the Materials Project or the Crystallography Open Database and relaxing it with the learned potential PET-OMat"}, "values": {"band_gap_eV": 3.45, "gap_type": "indirect", "valence_top_at": "zone-boundary point k = (0, 0, 0.5)", "conduction_bottom_at": "zone-boundary point k = (1, 0, 0)", "least_direct_gap_eV": 3.54, "least_direct_gap_at": "near k = (0.42, 0.17, 0.42)", "band_gap_with_spin_orbit_eV": null}, "ground_state": {"method": "r²SCAN+rVV10", "program": "dft", "energy_above_hull_meV_per_atom": 66, "band_gap_eV": 1.25, "band_gap_with_spin_orbit_eV": 1.09, "magnetic_order": "ferromagnetic", "kind_of_order_is_decided_in_this_method": false}, "notes_on_the_results": {"notes": ["Both edges belong to the majority spin.", "HSE06 with spin–orbit coupling isn't set up here for magnets. The change that the coupling makes in r²SCAN+rVV10 would leave a gap of 3.28 eV, but what it does to this partly filled shell there needn't hold in HSE06.", "The remaining notes are on the crystal's structure and ground state.", "The magnetic order is undecided, since the lowest states are too close to rank with confidence.", "The gap depends on the order: in r²SCAN+rVV10 and on the same k-points, another state, with opposed spins and no net moment, has a gap that is 0.06 eV wider.", "A distortion to a lower symmetry strains the crystal by up to 0.3% and shifts atoms by up to 0.04 Å, which is averaged out in the structure that is given."]}, "run_times": {"this_property": ["HSE06 single point with band energies, 2 runs (10 atoms, 36 k-points, bands at 8 k-points, spin-polarised): 7.7 to 9.4 min each on 16 vCPUs (Intel Xeon).", "PBEsol+U single point, 2 runs (10 atoms, 12 k-points, spin-polarised): 12 to 23 s each on 4 vCPUs (Intel Xeon).", "PBEsol+U search for the lowest filling of the orbitals (10 atoms, 12 k-points, spin-polarised, light settings): 35 s on 4 vCPUs (Intel Xeon).", "Together these used 4.7 vCPU-hours."]}}